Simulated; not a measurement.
{"formula": "CsBrF6", "space_group": "R-3", "property": "large polarons", "method": {"name": "r²SCAN, by Fröhlich's model and Feynman's solution of it, from the band masses, the Born charges and the vibrations at Γ", "program": "dft", "known_error": "In our tests on six simple semiconductors and halides, the electrons' coupling lay within 20% of the value that follows from measurements in five (listed by Devreese, arXiv:cond-mat/0004497) and was half of it in CuCl (whose measured phonon we took from memory), and holes, edges of d or f bands and compounds of Pb, Bi or Po weren't tested."}, "notes": ["Spin–orbit coupling is left out. Where an edge is made of the levels of Br, other than s levels, it can change that carrier's mass severalfold, and the other values change with the mass.", "Masses are in electron masses, at the polar phonons' energy from each band edge, and α is the Fröhlich coupling. The model leaves out short-range forces, which can trap a carrier whatever its α.", "Here k is in the reciprocal vectors of the cell that is given.", "The remaining notes are on the crystal's structure and ground state.", "The gap of a halide in r²SCAN is typically 25 to 35% too narrow, by our tests."], "values": {"electron_frohlich_coupling": 13.1, "electron_polaron_binding_meV": null, "electron_polaron_mass_m_e": null, "hole_frohlich_coupling": 15.5, "hole_polaron_binding_meV": null, "hole_polaron_mass_m_e": null, "mean_longitudinal_polar_phonon_meV": 31}, "structure": {"cell": {"a": 7.886, "c": 8.006}, "sites": [["Cs", "3a", 0, 0, 0], ["Br", "3b", 0, 0, 0.5], ["F", "18f", 0.0521, 0.2139, 0.6377]], "relaxed_in": "r²SCAN", "starting_structure": "a measured one from the Crystallography Open Database"}, "ground_state": {"method": "r²SCAN", "program": "dft", "energy_above_hull_meV_per_atom": 0, "magnetic_order": "none"}, "notes_on_the_results": {"notes": ["ε∞ is 2.37 and ε₀ is 6.41, and 1/ε∞ − 1/ε₀, as a mean over directions, is 0.265. The longitudinal polar modes that screen most lie between 11 and 73 meV. One mean stands for them only roughly.", "Electrons, at the zone-boundary point k = (0.5, 0, 0.5): the conductivity mass is 5.1, and α uses ⟨√m⟩² = 4.6. Summed over the polar modes, α is 13.12, and with a mean phonon of 31 meV the length √(ħ/2mω) is 5.1 Å. The polaron is bound by 663 meV, and its mass is 2600. With the band's anisotropy, the coupling adds to the polaron's mass, to first order, as α = 15.11 would in a round band. By direction and band, the masses run from about 2.3 to 10 or more, so one mass stands for them only roughly. The polaron's binding and mass count as no value, since so strongly coupled a carrier may well trap itself and hop, which a large polaron's model doesn't describe.", "Holes, at the zone-boundary point k = (0.5, 0, 0.5): the conductivity mass is 7.2, and α uses ⟨√m⟩² = 6.5. Summed over the polar modes, α is 15.54, and with a mean phonon of 32 meV the length √(ħ/2mω) is 4.3 Å. The polaron is bound by 897 meV, and its mass is 9600. With the band's anisotropy, the coupling adds to the polaron's mass, to first order, as α = 19.51 would in a round band. By direction and band, the masses run from about 2.4 to 21 or more, so one mass stands for them only roughly. The polaron's binding and mass count as no value, since so strongly coupled a carrier may well trap itself and hop, which a large polaron's model doesn't describe. Many carriers would lie further from the edge than the band was followed, so the conductivity mass and the polaron's mass are rough.", "Each band within 0.12 eV of an edge is calculated out to 0.4 Å⁻¹ from it, and interpolated smoothly between the calculated directions. The conductivity mass is from the carriers' mean squared speed in those bands, by Boltzmann's weights. Their kT is set to two fifths of the phonons' energy, so that a parabolic band's current would be carried at that energy.", "For the coupling and the range of masses, a band is taken as a parabola in each direction, which understates α and the polaron's mass where it flattens further out. Where it doesn't reach the phonons' energy, the parabola is fitted where it comes nearest to that, and is rough. In the coupling, a split-off band counts by its Boltzmann factor at 300 K, or is left out if it's over 0.04 eV away and flat in some direction. A polaron's mass is the conductivity mass times the factor that Feynman's whole solution gives for the ellipsoid that best fits its band."]}, "run_times": {"this_property": ["r²SCAN DFPT Γ-point phonons, permittivity and Born charges with their ground state (8 atoms, 81 k-points, further k-points of its own for the field's response): 15 s on 16 vCPUs (AMD EPYC).", "r²SCAN single point with band energies (8 atoms, 81 k-points, bands at 189 k-points): 17 s on 4 vCPUs (Intel Xeon).", "Together these used 5.1 vCPU-minutes."]}}